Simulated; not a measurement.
{"formula": "TiRuIr6", "space_group": "P4/mmm", "property": "orbital make-up of the electronic states", "method": {"name": "r²SCAN, with Löwdin's projections of the states", "program": "our DFT code", "known_error": "In our tests on 61 crystals, our DFT code and VASP agreed within 0.05 eV on a centre and 1 point on a share nine times in ten, but another choice of orbitals often changes a share by 10 to 60% of itself, and typically moves a centre by 0.1 eV, or by 0.3 for an early metal's d and 0.7 for a metal's p."}, "notes": ["Our DFT code projects the states on free atoms' orbitals, made orthogonal by Löwdin's method, and our own script averages over energy, so counts and shares are approximate.", "A shell's centre is the mean energy of the middle 80% of its filled states, over all its element's atoms, and its marks are the means around their 10% and 90% points. Its count includes its share of the bonds, so a formally empty shell has one too.", "Energies are from the Fermi level, and states are counted down to −12 eV, or −17 for Ti 3d. A shell may have gaps between its marks, so its centre is a mean and needn't be a level. Weight in a distant band can pull a mark far out, and the centre too.", "Densities of states are of both spins, and are converged to about 5%, except beside narrow peaks and in dips. Those at the Fermi level are averaged over about 0.1 eV, so beside a steep edge they take in its tail.", "The rest of the states lies in shells that aren't named, such as most elements' outer s, or in no orbital, as between the atoms. Most metals' empty p shells aren't projected on, so their neighbours' counts and shares take in part of that weight.", "These states are calculated without spin–orbit coupling, which would split Ir 5d."], "structure": {"cell": {"a": 5.433, "c": 3.845}, "sites": [["Ti", "1a", 0, 0, 0], ["Ru", "1c", 0.5, 0.5, 0], ["Ir", "2f", 0, 0.5, 0], ["Ir", "4k", 0.2538, 0.2538, 0.5]], "relaxed_in": "r²SCAN", "starting_structure": "a calculated one from the Alexandria database"}, "values": {"filled_shells": {"Ti 3d": {"electrons_per_atom": 2.8, "centre_eV": -2.81, "lower_mark_eV": -6.1, "upper_mark_eV": -0.5}, "Ru 4d": {"electrons_per_atom": 7.2, "centre_eV": -3.47, "lower_mark_eV": -6.6, "upper_mark_eV": -0.6}, "Ir 5d": {"electrons_per_atom": 7.8, "centre_eV": -3.74, "lower_mark_eV": -6.4, "upper_mark_eV": -1.0}}, "states_at_the_fermi_level_per_eV_per_atom": 0.79, "mean_states_per_eV_per_atom_in_ranges_from_the_fermi_level": {"−1.5 to 0 eV": 0.87, "−0.3 to 0 eV": 0.82, "0 to 0.3 eV": 0.8, "0 to 1.5 eV": 0.88}, "shares_at_the_fermi_level_percent": {"Ir 5d": 58, "Ru 4d": 26, "Ti 3d": 10, "the rest": 7}, "states_at_the_fermi_level_per_eV_per_atom_of_its_element": {"Ti 3d": 0.63, "Ru 4d": 1.61, "Ir 5d": 0.61}}, "ground_state": {"method": "r²SCAN", "program": "our DFT code", "energy_above_hull_meV_per_atom": 39, "magnetic_order": "none"}, "notes_on_the_results": {"notes": ["Within 1.5 eV of the Fermi level the density of states, per eV and atom and averaged over about 0.1 eV, is highest (1.26) at the lower end of that range. Within 1.5 eV of the Fermi level it is lowest (0.65) at the upper end of that range."]}, "run_times": {"this_property": ["Our DFT code, r²SCAN single point with density of states (8 atoms, 441 k-points, 2,448-point k-mesh for the density of states): 47 s on 4 vCPUs (AMD EPYC)."]}}